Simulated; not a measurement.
{"formula": "YCu2As2O4Se2", "space_group": "C2/m", "property": "optical response and colour of a metal", "method": {"name": "r²SCAN", "program": "dft", "known_error": "In our tests on 21 metals, its reflectance near 633 nm missed the measured one by 4 percentage points in the median, but by 19 to 28 in copper, TiN and AuAl₂, and in an earlier test by 38 in VN."}, "notes": ["The spectrum is that of independent particles, without local fields or spin–orbit coupling. The free electrons' damping isn't calculated, but taken as 0.1 eV. The transitions between bands are smeared by 0.1 eV, and their lifetimes, which would smooth peaks and dips, are left out.", "The lowest plasmon is taken as the first energy at which ε₁ rises through zero with an ε₂ under 2, or under 5 if that zero is sharp. The strongest peak of energy loss can lie far higher."], "structure": {"cell": {"a": 5.613, "b": 5.532, "c": 11.828, "beta": 98.27}, "sites": [["Y", "2a", 0, 0, 0], ["Cu", "4h", 0, 0.2633, 0.5], ["As", "4i", 0.4742, 0, 0.1962], ["O", "8j", 0.1752, 0.2725, 0.8873], ["Se", "4i", 0.2046, 0, 0.3773]], "relaxed_in": "r²SCAN", "starting_structure": "a calculated one from the Alexandria database"}, "values": {"unscreened_plasma_energy_of_free_electrons_eV": 1.75, "least_unscreened_plasma_energy_over_polarisations_eV": 0.1, "polarisation_of_plasmon_and_onset": "in the direction in which the crystal conducts best", "lowest_plasmon_eV": 0.99, "interband_onset_eV": null, "width_of_clear_window_above_plasmon_eV": 0.91, "reflectance_percent": {"450 nm": 28, "550 nm": 30, "633 nm": 28, "650 nm": 27}, "permittivity_at_633_nm": {"ε1": 12, "ε2": 3.4}, "interband_ε2": {"0.5 eV": 14, "0.75 eV": 1.4, "1 eV": 0.59, "1.25 eV": 0.35, "1.5 eV": 0.28, "2 eV": 4.4, "3 eV": 4.4, "5 eV": 4.8}, "colour_CIELAB": {"L*": 61, "a*": -1, "b*": 2, "C*": 2}, "sunlight_absorbed_by_an_opaque_piece_percent": 72, "daylight_through_a_10_nm_film_percent": 58, "width_of_hyperbolic_range_eV": 0.71, "absorption_of_a_small_sphere_in_water_um2_per_um3": {"400 to 700 nm": 7.8, "700 to 1350 nm": 2.4}, "mean_interband_ε2_from_800_to_2500_nm": 2.0}, "ground_state": {"method": "r²SCAN", "program": "dft", "energy_above_hull_meV_per_atom": 82, "magnetic_order": "none"}, "notes_on_the_results": {"notes": ["A reflectance is a flat surface's at normal incidence, and the colour is that of its mirror reflection in daylight. They and ε are means over polarisations. The film is free-standing, and the sunlight is AM1.5G. The sphere is far smaller than the wavelength, and a value for a range is a mean over photon energy.", "The crystal is so anisotropic that the film is calculated from the whole tensor of ε, and not from its mean. The film's value is the daylight that passes through flat grains which are much wider than the wavelength, averaged over all their orientations, for unpolarised light that falls face on. A single crystal 10 nm thick would pass 45 to 72%, depending on its orientation. A film whose grains are far smaller than its thickness would pass 52%, by Bruggeman's effective medium. We haven't tested either model of the grains against a measured film, and grains of a size between them can give a value outside both.", "The free electrons' plasma energy is 1.75 eV (2.2 along b, 2.1 along a and 0.1 perpendicular to the ab plane). The plasmon is given for light polarised in the direction in which the crystal conducts best. With the transitions between bands, the lowest plasmon lies at 0.99 eV, where that polarisation's ε₁ rises through zero and ε₂, with the free electrons' part, is 0.51.", "Up to 8 eV, the mean ε₂ of the transitions between bands has local peaks of 15 at 0.4 eV, 9.0 at 2.4 eV and 5.9 at 5.8 eV. For light polarised in the direction in which the crystal conducts best, the ε₂ of the transitions between bands is already over 1 at 0.3 eV, the lowest energy that is looked at, so no onset is given. But it falls under 1 higher up. Counting only energies below 5 eV, it stays there longest from 0.70 eV, and that stretch ends at 1.90 eV. It stays under 1 from the plasmon up to 1.90 eV, which is a clear window of 0.91 eV.", "At 633 nm, by axis, ε is 6.2 + 1.6i at 36° from a, 7.5 + 1.8i along b and 22 + 6.6i at 28° from c. Depending on the polarisation, the reflectance runs from 19 to 44%, a contrast of 24 points by the unrounded values.", "Between 0.5 and 5 eV, a small sphere of it in water absorbs with its most prominent peak at 0.82 eV, where its cross-section for each volume is 34 μm² per μm³ and ε is −3.4 + 1.1i for the polarisation that absorbs most. The sphere's plasmon needs ε₁ near −3.5 and a small ε₂.", "From 0.3 eV, the lowest energy that is looked at, to 1.01 eV the crystal is hyperbolic: ε₁ is negative for one polarisation and positive for another, and in both larger in size than ε₂. The loss matters least at 0.72 eV, where ε is −12 + 3.1i nearly perpendicular to the bc plane and 10 + 2.0i at 3° from c. Its upper end is set by the negative ε₁, and just beyond it ε is −0.69 + 0.77i nearly perpendicular to the bc plane.", "The remaining notes are on the crystal's structure and ground state.", "The ground state's Fermi level lies about 0.5 eV below a gap of about 0.7 eV, with 1 hole between them for every 11 atoms."]}, "run_times": {"this_property": ["r²SCAN single point with independent-particle optics (11 atoms, 384 k-points, 192-point k-mesh for the optics, 128 bands, k·p interpolation between the k-points): 58 s on 16 vCPUs (Intel Xeon)."]}}